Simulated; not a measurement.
{"formula": "AgCu2SiF8", "space_group": "P-1", "property": "Bader charges", "method": {"name": "r²SCAN+U (U = 3 eV on Cu), with Bader's analysis of the density", "program": "our DFT code", "known_error": "In our tests on over 100 crystals, our DFT code's and VASP's mean charges of an element differed by 0.01 e in the median, and by about 0.3 e at most, in perchlorates, where our DFT code's match a calculation with all the electrons."}, "notes": ["Sites are numbered by element in the order of the structure's list, and are given only where an element's atoms differ by 0.05 e or more.", "A Bader charge is not an oxidation state: in a salt it's usually smaller, and in an alloy it also counts how the atoms share the space.", "Our own script averages the atoms' charges, and gives any maximum of the density on a bond between two like atoms of a non-metal or metalloid to those atoms.", "The remaining notes are on the crystal's structure and ground state.", "In our tests on five chlorides and bromides, the gap in r²SCAN with a U was up to 1.5 eV too narrow. We have tested no fluoride, whose gap may be several eV too narrow.", "r²SCAN+U can choose the wrong magnetic order, or give one to a crystal that really has none.", "Where Cu is beyond divalent, the gap and the moments can be false: r²SCAN with a U gave both to LaCuO₃, whose films are paramagnetic metals (Wang et al., arXiv:2504.07369, 2025)."], "caution": "The crystal's structure or ground state is in some doubt; see the notes after the results.", "structure": {"cell": {"a": 4.543, "b": 4.838, "c": 7.018, "alpha": 77.95, "beta": 81.84, "gamma": 82.25}, "sites": [["Ag", "1a", 0, 0, 0], ["Cu", "2i", 0.4165, 0.4803, 0.2262], ["Si", "1b", 0, 0, 0.5], ["F", "2i", 0.1794, 0.8096, 0.6882], ["F", "2i", 0.2477, 0.8479, 0.3375], ["F", "2i", 0.2205, 0.2649, 0.475], ["F", "2i", 0.3484, 0.3034, 0.997]], "relaxed_in": "r²SCAN+U (U = 3 eV on Cu)", "starting_structure": "a calculated one from the Alexandria database"}, "values": {"mean_charges_e": {"Ag": 0.8, "Cu": 1.14, "Si": 3.42, "F": -0.81}, "charges_of_unlike_sites_e": {"F1": -0.85, "F2": -0.85, "F3": -0.83, "F4": -0.72}, "mean_basin_volumes_Å3": {"Ag": 19.9, "Cu": 11.9, "Si": 2.3, "F": 12.8}}, "ground_state": {"method": "r²SCAN+U", "program": "our DFT code", "energy_above_hull_meV_per_atom": 94, "magnetic_order": "ferromagnetic", "kind_of_order_is_decided_in_this_method": false}, "notes_on_the_results": {"notes": ["The remaining notes are on the crystal's structure and ground state.", "The magnetic order is undecided, since the lowest states are too close to rank with confidence."]}, "run_times": {"this_property": ["Our DFT code, r²SCAN+U single point with Bader charges (12 atoms, 720 k-points, spin-polarised): 1.9 min on 16 vCPUs (AMD EPYC)."]}}